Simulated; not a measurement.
{"series": "Responses to fields and strains: Hf0.5Zr0.5O2 with 2 Y on cation sites and 2 Ta on cation sites, in a cell of 32 formula units, as a (001) film", "what_changes": "the strain", "about": "These values are gathered from the members' own records, and the series may have further members that aren't given here. A pair of members is compared in the methods that have both. The methods disagree on it if two put it in opposite orders, each by more than any stated margin, and it's otherwise too close to tell if one is within that margin. Signs are counted likewise. A percentage is null where the mean size is within the margin. Agreement between methods doesn't show that they're right.", "quantities": [{"quantity": "the polar phase's static permittivity normal to the film", "methods_and_checks": ["DFT, for one domain at 0 K, from structures that the learned potential PET-MAD proposed. Each functional has its own relaxations. Against measurements, the static permittivity of stress-free cells in r²SCAN+rVV10 had errors of −31 to +145% (8 values) in HfO2 and its alloys and −11 to +27% (6 values) in ZrO2 and its alloys."], "members": [{"member": "-2%", "r²SCAN+rVV10": 23.4, "r²SCAN": 24.0, "PBEsol": 24.1, "LDA": 22.9}, {"member": "0%", "r²SCAN+rVV10": 24.3, "r²SCAN": 25.2, "PBEsol": 25.1, "LDA": 23.5}, {"member": "2%", "r²SCAN+rVV10": 26.8, "r²SCAN": 28.7, "PBEsol": 27.6, "LDA": 25.2}], "agreement": {"margin": 0.3, "all methods": {"on_each_member's_sign": {"agree": 3, "disagree": 0}, "on_each_pair's_order": {"agree": 3, "disagree": 0}}, "r²SCAN against r²SCAN+rVV10": {"on_each_member's_sign": {"agree": 3, "disagree": 0}, "on_each_pair's_order": {"agree": 3, "disagree": 0}, "mean_difference": 1.13, "mean_absolute_difference_as_percent_of_the_mean_size": 4.6, "mean_absolute_difference_in_changes_between_members_as_percent_of_their_mean_size": 38.2}, "PBEsol against r²SCAN+rVV10": {"on_each_member's_sign": {"agree": 3, "disagree": 0}, "on_each_pair's_order": {"agree": 3, "disagree": 0}, "mean_difference": 0.767, "mean_absolute_difference_as_percent_of_the_mean_size": 3.1, "mean_absolute_difference_in_changes_between_members_as_percent_of_their_mean_size": 2.9}, "LDA against r²SCAN+rVV10": {"on_each_member's_sign": {"agree": 3, "disagree": 0}, "on_each_pair's_order": {"agree": 3, "disagree": 0}, "mean_difference": -0.967, "mean_absolute_difference_as_percent_of_the_mean_size": 3.9, "mean_absolute_difference_in_changes_between_members_as_percent_of_their_mean_size": 32.4}}}, {"quantity": "the polar phase's e33, in C/m²", "methods_and_checks": ["DFT, for one domain at 0 K, from structures that the learned potential PET-MAD proposed. Each functional has its own relaxations. Signs are for an axis along the polarisation, as counted from the fluorite structure. This quantity wasn't checked against measurements in HfO2 or ZrO2."], "members": [{"member": "-2%", "r²SCAN+rVV10": -0.92, "r²SCAN": -0.72, "PBEsol": -0.83, "LDA": -1.07}, {"member": "0%", "r²SCAN+rVV10": -1.55, "r²SCAN": -1.41, "PBEsol": -1.45, "LDA": -1.63}, {"member": "2%", "r²SCAN+rVV10": -2.26, "r²SCAN": -2.36, "PBEsol": -2.15, "LDA": -2.21}], "agreement": {"margin": 0.015, "all methods": {"on_each_member's_sign": {"agree": 3, "disagree": 0}, "on_each_pair's_order": {"agree": 3, "disagree": 0}}, "r²SCAN against r²SCAN+rVV10": {"on_each_member's_sign": {"agree": 3, "disagree": 0}, "on_each_pair's_order": {"agree": 3, "disagree": 0}, "mean_difference": 0.08, "mean_absolute_difference_as_percent_of_the_mean_size": 9.3, "mean_absolute_difference_in_changes_between_members_as_percent_of_their_mean_size": 22.4}, "PBEsol against r²SCAN+rVV10": {"on_each_member's_sign": {"agree": 3, "disagree": 0}, "on_each_pair's_order": {"agree": 3, "disagree": 0}, "mean_difference": 0.1, "mean_absolute_difference_as_percent_of_the_mean_size": 6.3, "mean_absolute_difference_in_changes_between_members_as_percent_of_their_mean_size": 1.5}, "LDA against r²SCAN+rVV10": {"on_each_member's_sign": {"agree": 3, "disagree": 0}, "on_each_pair's_order": {"agree": 3, "disagree": 0}, "mean_difference": -0.06, "mean_absolute_difference_as_percent_of_the_mean_size": 5.9, "mean_absolute_difference_in_changes_between_members_as_percent_of_their_mean_size": 14.9}}}, {"quantity": "the polar phase's d33 with its plane clamped, in pm/V", "methods_and_checks": ["DFT, for one domain at 0 K, from structures that the learned potential PET-MAD proposed. Each functional has its own relaxations. Signs are for an axis along the polarisation, as counted from the fluorite structure. This quantity wasn't checked against measurements in HfO2 or ZrO2."], "members": [{"member": "-2%", "r²SCAN+rVV10": -2.28, "r²SCAN": -1.79, "PBEsol": -2.12, "LDA": -2.62}, {"member": "0%", "r²SCAN+rVV10": -4.11, "r²SCAN": -3.72, "PBEsol": -3.99, "LDA": -4.34}, {"member": "2%", "r²SCAN+rVV10": -6.63, "r²SCAN": -7.12, "PBEsol": -6.52, "LDA": -6.52}], "agreement": {"margin": 0.05, "all methods": {"on_each_member's_sign": {"agree": 3, "disagree": 0}, "on_each_pair's_order": {"agree": 3, "disagree": 0}}, "r²SCAN against r²SCAN+rVV10": {"on_each_member's_sign": {"agree": 3, "disagree": 0}, "on_each_pair's_order": {"agree": 3, "disagree": 0}, "mean_difference": 0.13, "mean_absolute_difference_as_percent_of_the_mean_size": 10.5, "mean_absolute_difference_in_changes_between_members_as_percent_of_their_mean_size": 22.5}, "PBEsol against r²SCAN+rVV10": {"on_each_member's_sign": {"agree": 3, "disagree": 0}, "on_each_pair's_order": {"agree": 3, "disagree": 0}, "mean_difference": 0.13, "mean_absolute_difference_as_percent_of_the_mean_size": 3.0, "mean_absolute_difference_in_changes_between_members_as_percent_of_their_mean_size": 1.1}, "LDA against r²SCAN+rVV10": {"on_each_member's_sign": {"agree": 3, "disagree": 0}, "on_each_pair's_order": {"agree": 3, "disagree": 0}, "mean_difference": -0.153, "mean_absolute_difference_as_percent_of_the_mean_size": 5.2, "mean_absolute_difference_in_changes_between_members_as_percent_of_their_mean_size": 10.3}}}, {"quantity": "the monoclinic phase's static permittivity normal to the film, with its long axis (when stress-free) along the film's normal and its twofold axis in the film's plane", "methods_and_checks": ["DFT, for one domain at 0 K, from structures that the learned potential PET-MAD proposed. Each functional has its own relaxations. Against measurements, the static permittivity of stress-free cells in r²SCAN+rVV10 had errors of −31 to +145% (8 values) in HfO2 and its alloys and −11 to +27% (6 values) in ZrO2 and its alloys."], "members": [{"member": "-2%", "r²SCAN+rVV10": 15.4, "r²SCAN": 15.6, "PBEsol": 15.9, "LDA": 15.2}, {"member": "0%", "r²SCAN+rVV10": 15.7, "r²SCAN": 16.1, "PBEsol": 16.4, "LDA": 15.5}], "agreement": {"margin": 0.2, "all methods": {"on_each_member's_sign": {"agree": 2, "disagree": 0}, "on_each_pair's_order": {"agree": 1, "disagree": 0}}, "r²SCAN against r²SCAN+rVV10": {"on_each_member's_sign": {"agree": 2, "disagree": 0}, "on_each_pair's_order": {"agree": 1, "disagree": 0}, "mean_difference": 0.3, "mean_absolute_difference_as_percent_of_the_mean_size": 1.9, "mean_absolute_difference_in_changes_between_members_as_percent_of_their_mean_size": 66.7}, "PBEsol against r²SCAN+rVV10": {"on_each_member's_sign": {"agree": 2, "disagree": 0}, "on_each_pair's_order": {"agree": 1, "disagree": 0}, "mean_difference": 0.6, "mean_absolute_difference_as_percent_of_the_mean_size": 3.9, "mean_absolute_difference_in_changes_between_members_as_percent_of_their_mean_size": 66.7}, "LDA against r²SCAN+rVV10": {"on_each_member's_sign": {"agree": 2, "disagree": 0}, "on_each_pair's_order": {"agree": 1, "disagree": 0}, "mean_difference": -0.2, "mean_absolute_difference_as_percent_of_the_mean_size": 1.3, "mean_absolute_difference_in_changes_between_members_as_percent_of_their_mean_size": 0.0}}}]}